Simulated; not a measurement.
{"formula": "La4As3", "space_group": "I-43d", "property": "phonon-limited electrical resistivity", "method": {"name": "Harmonic phonons and their coupling to the electrons by linear response in r²SCAN, without spin–orbit coupling, and then the Boltzmann equation, whose result our own script scales to the converged plasma energy", "program": "dft", "known_error": "In our tests it gave 0.35 to 1.6 times the measured resistivities of 37 compounds, and typically 0.85 times."}, "notes": ["The mesh of phonons stands for a supercell 16 Å wide. The electrons' smearing of 0.4 eV, with which the phonons were calculated, can hide a weak charge-density wave. For the sums over the Fermi surface, the phonons and their coupling were interpolated onto a much denser mesh.", "Spin fluctuations are left out, and if they are strong here they would add to the resistivity.", "In our tests on 20 superconductors, λ in r²SCAN was typically 1.5 times the value inferred from experiment."], "caution": "Some of these results are doubtful; see the notes after them.", "values": {"resistivity_300K_microohm_cm": 230, "resistivity_rise_300K_percent_per_K": 0.34, "resistivity_77K_microohm_cm": 47, "resistivity_of_8nm_wire_along_best_of_three_axes_300K_microohm_cm": 250, "current_weighted_mean_free_path_300K_nm": 1.1, "drude_lifetime_300K_fs": 4.4, "electronic_thermal_conductivity_by_wiedemann_franz_300K_W_per_m_K": 3.3, "plasma_energy_eV": 2.2, "root_mean_square_fermi_speed_1e6_m_per_s": 0.22, "states_of_both_spins_at_fermi_level_per_eV_per_atom": 1.12, "electron_phonon_coupling_lambda": 0.89, "transport_electron_phonon_coupling": 0.91, "phonon_energy_below_which_half_of_the_transport_coupling_lies_meV": 9.7, "phonon_energy_below_which_half_of_the_resistivity_at_77K_lies_meV": 9.3}, "structure": {"cell": {"a": 9.18}, "sites": [["La", "16c", 0.0678, 0.0678, 0.0678], ["As", "12a", 0.375, 0, 0.25]], "relaxed_in": "r²SCAN+rVV10", "starting_structure": "a calculated one from the Materials Project"}, "ground_state": {"method": "r²SCAN+rVV10", "program": "dft", "energy_above_hull_meV_per_atom": 21, "magnetic_order": "none"}, "notes_on_the_results": {"notes": ["The values aren't for the structure given, but for the one to which it relaxes again in r²SCAN without dispersion forces, where its volume is 1.5% larger.", "The density of states is averaged over much less than 0.1 eV, and a mean over that range differs from it.", "In μΩ cm, the resistivity is 1207 times the transport coupling, λ_tr, over the square of the plasma energy in eV, times 0.98 for how fully 300 K excites the phonons, and times 1.03 for the rest: the current favours the states that scatter least, and the bands change within kT of the Fermi level. The rise with temperature and the value at 77 K are by Ziman's formula, which at 77 K lay 10 to 80% above the full Boltzmann equation in our tests.", "The mean free path is so short that a real crystal's resistivity would begin to saturate, below the value given. The wire is a square one along an edge of the cubic cell, whose walls scatter every electron diffusely. Wires in other directions may differ: in our two tests on cubic metals, they gave up to 7% more in NiAl, and about twice as much in ReO₃.", "The mean free path isn't scaled to the converged plasma energy, and its convergence with the mesh for the Fermi surface wasn't checked. With an eighth of the points on the mesh for the Fermi surface, the resistivity comes out 5% lower, and the wire's differs by 4%. The full mesh's density of states is within 3% of the converged one. The phonons' own mesh wasn't refined."]}, "run_times": {"this_property": ["r²SCAN single point, 2 runs (14 atoms): 13 s (3×3×3 k-mesh) and 30 s (7×7×7 k-mesh) on 4 vCPUs (AMD EPYC).", "r²SCAN relaxation (14 atoms, 5×5×5 k-mesh, 5 steps): 15 s on 16 vCPUs (AMD EPYC).", "r²SCAN DFPT electron–phonon coupling with its ground state, Boltzmann resistivity and Eliashberg equations (14 atoms, 4×4×4 k-mesh, 2×2×2 q-mesh, 10×10×10 fine k- and q-mesh): 12 min on 60 vCPUs (Intel Xeon).", "Together these used 12 vCPU-hours."]}}